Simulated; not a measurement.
{"formula": "HoAuSn", "space_group": "P6_3mc", "property": "Mössbauer parameters", "of": {"nucleus": "197Au"}, "method": {"name": "r²SCAN", "program": "our DFT code", "known_error": "Those of linear gold(I) were 11 to 38% too small, and those of square-planar gold(III) up to 1.9 mm/s off, most of all where the measured one is near zero."}, "notes": ["Spin–orbit coupling is left out, which can move the gradients at and beside Au and Sn. In our tests it moved some heavy elements' by next to nothing, and Bi's in Bi₂Se₃ by over half.", "The line was fitted to shifts from −1.47 to +2.45 mm/s, so one outside that range may be further off.", "The remaining notes are on the crystal's structure and ground state.", "A real form can lie above another if it is made at high pressure or temperature. DFT can also misrank two forms, as r²SCAN puts rutile above anatase, and hcp Co above bcc.", "Ho is calculated as trivalent, with its 4f electrons held in the core, so their moment and levels are left out. Its PAW file is pslibrary's, regenerated with an added f projector that was set by agreement with VASP.", "The ground state's values with spin–orbit coupling are our DFT code's without it, plus the changes that VASP finds in r²SCAN, since our DFT code can't add it with our PAW files that hold 4f electrons in the core."], "values": {"sites": {"Au": {"isomer_shift_mm_per_s": null, "quadrupole_splitting_mm_per_s": 0.33, "Vzz_1e21_V_per_m2": 3.08, "asymmetry": 0, "Vzz_axis": "along c (towards a neighbouring Sn)"}}}, "structure": {"cell": {"a": 4.649, "c": 7.432}, "sites": [["Ho", "2a", 0, 0, 0], ["Au", "2b", "1/3", "2/3", 0.1664], ["Sn", "2b", "1/3", "2/3", 0.7733]], "relaxed_in": "r²SCAN", "starting_structure": "a calculated one from the Materials Project"}, "ground_state": {"method": "r²SCAN", "program": "our DFT code", "energy_above_hull_meV_per_atom": 64, "magnetic_order_without_4f_moments": "none"}, "notes_on_the_results": {"notes": ["The parameters are for atoms at rest. Velocities are for the γ ray of 77.3 keV. The splitting has the sign of eQVzz, for the ground level's tabulated quadrupole moment Q of +547 mb (Stone, IAEA, INDC(NDS)-0833, 2021).", "At Au the isomer shift comes out as +3.34 mm/s.", "By Löwdin's projections in our DFT code, Au's d orbitals hold 9.57 electrons, and dxy + dx²−y² − (dxz + dyz)/2 − dz² is −0.06, with z along the axis of Vzz. These counts move charge from anions to cations, so they compare only between sites with like neighbours, and to about 0.03 electron. A positive imbalance makes Vzz more positive, but uneven p orbitals, which aren't counted, often outweigh it.", "The isomer shift is against a source in Pt, from the density at the nucleus by a straight line that is fitted to the measured shifts of 12 sites. It misses those by nearly a fifth of their range, so the shift isn't given as a value. Any hyperfine field from the 4f moments of Ho is left out.", "The remaining notes are on the crystal's structure and ground state.", "The crystal lies 64 meV per atom above another structure of this formula, a measured one (COD 1510180) in space group F-43m."]}, "run_times": {"this_property": ["Our DFT code, r²SCAN single point with electric field gradients (6 atoms, 3,300 k-points): 83 s on 4 vCPUs (Intel Xeon).", "Our DFT code, r²SCAN single point with electric field gradients on a coarser k-mesh as a check (6 atoms, 1,764 k-points): 57 s on 4 vCPUs (Intel Xeon).", "Our DFT code, r²SCAN single point (6 atoms, 847 k-points): 22 s on 4 vCPUs (AMD EPYC).", "Together these used 11 vCPU-minutes."]}}